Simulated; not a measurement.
{"formula": "CsNiUTe3", "space_group": "Cmcm", "property": "magnetic ground state among collinear orders", "method": {"name": "r²SCAN+rVV10", "program": "dft", "known_error": "On compounds of Ce, Yb and the actinides in our tests, it told rightly whether a magnet has a net moment or is an antiferromagnet in 29 of 41, and gave moments to 30 of 43 that have no magnetic order. Its competing phases and elements may have used any of our builds. Put on one zero, their energies agreed within 0.13 meV per atom in nine of ten, but about one magnetic run in fifty ended in another state."}, "notes": ["The moments are spins alone, and a site's is that within a sphere whose radius is about 0.4 of its atom's shortest bond.", "A label such as Te1 counts that element's sites, in the structure's order.", "The values with spin–orbit coupling rest on a further run, with no atom moved and the spins started along c. All the others leave it out. A small change in an actinide's spin doesn't show that the coupling matters little.", "A partly filled 5f shell has several states in r²SCAN, and a calculation can end in one that is up to 0.1 eV per atom above the lowest, with another gap and another ranking of the magnetic orders. In our tests, r²SCAN's volumes for metals with moments on uranium ran from 4% too small to 7% too large.", "The moments on uranium are the spins alone, without the orbital moment, which opposes the spin and is usually as large or larger. The real moments on uranium, and their order, may be quite different, and in many such metals they vanish.", "Plain r²SCAN's moments in the antiferromagnetic metals that we tested were about right where the measured ones are large, but 1 to 2 μB too high where those are about 2 μB or less. Plain r²SCAN also gives moments, small or large, to many metals that have no magnetic order.", "DFT can miss strong correlation in the 5f bands of uranium, so the real states at the Fermi level may be quite different."], "caution": "Some of these results are doubtful; see the notes after them.", "values": {"magnetic_order": "antiferromagnetic", "kind_of_order_is_decided_in_this_method": false, "net_moment_μB_per_formula_unit": 0.0, "site_moments_μB": {"Ni": [0.87, -0.87], "U": [2.19, -2.19], "Te1": [0.1, -0.1], "Te2": [0.08, -0.08]}, "with_spin_orbit": {"sizes_of_spin_moments_μB": {"Ni": 0.82, "U": 2.01}}, "without_it_on_the_same_k_points": {"sizes_of_spin_moments_μB": {"Ni": 0.87, "U": 2.19}}, "list_of_orders": [{"order": "the ground state's order (spins opposed in all of the Ni–U pairs at 3.61 Å, none of the U–U pairs at 5.71 Å, none of the Ni–Ni pairs at 5.83 Å and none of the Ni–U pairs at 8.33 Å)", "energy_meV_per_magnetic_atom": -0.8}, {"order": "Ni opposed to U (spins opposed in all of the Ni–U pairs at 3.61 Å, none of the U–U pairs at 5.71 Å, none of the Ni–Ni pairs at 5.83 Å and all of the Ni–U pairs at 8.33 Å)", "energy_meV_per_magnetic_atom": 0}, {"order": "spins opposed in half of the Ni–U pairs at 3.61 Å, all of the U–U pairs at 5.71 Å, none of the Ni–Ni pairs at 5.83 Å and half of the Ni–U pairs at 8.33 Å (0.7 μB on Ni)", "energy_meV_per_magnetic_atom": 23}]}, "structure": {"cell": {"a": 4.244, "b": 16.829, "c": 11.428}, "sites": [["Cs", "4c", 0, 0.2614, 0.25], ["Ni", "4c", 0, 0.535, 0.25], ["U", "4a", 0, 0, 0], ["Te", "4c", 0, 0.9465, 0.25], ["Te", "8f", 0, 0.3769, 0.5651]], "relaxed_in": "r²SCAN+rVV10", "starting_structure": "a guess, made by putting other elements into another crystal's structure, and relaxing or resizing it with learned potentials"}, "ground_state": {"method": "r²SCAN+rVV10", "program": "dft", "energy_above_hull_meV_per_atom": 6}, "notes_on_the_results": {"notes": ["By their coarse meshes of k-points, the list's energies can be several meV off.", "The magnetic order is undecided, since the lowest states are too close to rank with confidence. One of them has a net moment of 1.0 μB per formula unit, and the values are for another. Spins are opposed in all of the Ni–U pairs at 3.61 Å and in none of the Ni–Ni pairs at 4.24 Å. The spins form alternating (012) layers, 2.7 Å apart. The pairs that Te bridges at over 140° are U–Te–U at 5.71 Å (145°), all parallel.", "This is the lowest state found from 13 collinear starts. The list's distances and energies, per Ni or U atom, are from rougher runs with fewer k-points, on the structure relaxed from parallel spins. With the full k-points, and relaxed only where that promised a gain, this state lies 0.6 meV per Ni or U atom below the state that parallel spins led to. Relaxing this order promised next to no gain, so its structure is the one to which the parallel start relaxed. Some spins of a parallel start turned over by themselves, so there is no relaxed parallel state to compare with. The list leaves out further states, from +31 up."]}}